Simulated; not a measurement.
{"formula": "Sr3Hf2ZrAs6", "space_group": "C2/m", "property": "relaxed structure and formation energy", "method": {"name": "r²SCAN", "program": "dft", "known_error": "On compounds other than oxides and halides in our tests, it missed measured formation enthalpies by 0.06 eV per atom and volumes by 1.6% on average. Its competing phases and elements may have used any of our builds. Put on one zero, their energies agreed within 0.13 meV per atom in nine of ten, but about one magnetic run in fifty ended in another state."}, "notes": ["A learned potential took the relaxation's first steps, and DFT finished it. No distortion of lower symmetry was looked for, except any that an order of spins or orbitals brings, so the crystal may be unstable against one.", "The values with spin–orbit coupling rest on a further run, with no atom moved. All the others leave it out.", "The hull is built from a list of measured and predicted phases of these elements, in the same method. Most of those were relaxed by a learned potential and then loosely by DFT, which in a few left the potential's cell as it was.", "In our tests the cohesive energies of 22 transition metals missed by 0.4 eV per atom on average, and a compound carries its elements' errors in proportion.", "The states at the Fermi level are averaged over about 0.1 eV.", "A label such as Sr1 counts that element's sites, in the structure's order.", "Our list of phases has no other structure of this formula, so none was compared."], "values": {"formation_energy_eV_per_atom": -1.345, "energy_above_hull_meV_per_atom": 0, "cohesive_energy_eV_per_atom": 4.76, "band_gap_eV": 0.0, "states_at_fermi_level_per_eV_per_atom": 0.1, "unenhanced_sommerfeld_coefficient_mJ_per_K2_per_mol_of_atoms": 0.25, "density_g_per_cm3": 6.49, "volume_Å3_per_atom": 24.76, "magnetic_order": "none", "formation_energy_with_spin_orbit_eV_per_atom": -1.345, "band_gap_with_spin_orbit_eV": 0.0, "states_at_fermi_level_with_spin_orbit_per_eV_per_atom": 0.11, "dimensions_of_bonding": 3, "is_polar": false, "nearest_neighbours_Å": {"Hf–As": 2.75, "Zr–As": 2.77, "Sr–As": 3.08}, "neighbours": {"Sr1": "6 As (2 at 3.08 and 4 at 3.10 Å) [SrAs₆ octahedron, angles 81 to 99°]", "Sr2": "6 As (2 at 3.08, 2 at 3.09 and 2 at 3.10 Å) [SrAs₆ octahedron, angles 81 to 99°]", "Hf": "6 As at 2.75 Å [HfAs₆ octahedron, angles 86 to 94°]", "Zr": "6 As at 2.77 Å [ZrAs₆ octahedron, angles 86 to 94°]", "As1": "2 Hf at 2.75 Å, 1 Zr at 2.77 Å and 3 Sr (1 at 3.08 and 2 at 3.09 Å)", "As2": "2 Hf at 2.75 Å, 1 Zr at 2.77 Å and 3 Sr (1 at 3.08 and 2 at 3.10 Å)"}, "lowest_mixture_of_other_formulas": [{"formula": "SrHfAs2", "space_group": "R-3m", "share_of_atoms": 0.667, "formation_energy_eV_per_atom": -1.328, "structure_is_from": "Alexandria"}, {"formula": "SrZrAs2", "space_group": "R-3m", "share_of_atoms": 0.333, "formation_energy_eV_per_atom": -1.38, "structure_is_from": "Alexandria"}], "energy_above_that_mixture_meV_per_atom": 0}, "structure": {"cell": {"a": 6.975, "b": 12.08, "c": 7.425, "beta": 108.24}, "sites": [["Sr", "2a", 0, 0, 0], ["Sr", "4g", 0, 0.3341, 0], ["Hf", "4h", 0, 0.1668, 0.5], ["Zr", "2d", 0, 0.5, 0.5], ["As", "4i", 0.2347, 0, 0.7108], ["As", "8j", 0.2382, 0.3322, 0.7113]], "relaxed_in": "r²SCAN", "before_relaxation": {"source": "a calculated one from the Alexandria database", "space_group": "C2/m", "cell": {"a": 6.983, "b": 12.094, "c": 7.454, "beta": 108.18}, "sites": [["Sr", "2a", 0, 0, 0], ["Sr", "4g", 0, 0.3342, 0], ["Hf", "4h", 0, 0.1669, 0.5], ["Zr", "2d", 0, 0.5, 0.5], ["As", "4i", 0.2345, 0, 0.7113], ["As", "8j", 0.2386, 0.3321, 0.7118]]}}, "notes_on_the_results": {"notes": ["Through its 6 As, each Sr shares edges with 6 Sr, 4 Hf and 2 Zr, and corners with 4 Hf and 2 Zr. Through its 6 As, Hf shares edges with 6 Sr, 3 Hf and 3 Zr, and corners with 6 Sr. Through its 6 As, Zr shares edges with 6 Sr and 6 Hf, and corners with 6 Sr.", "The formation energy is relative to fcc Sr (ferromagnetic in r²SCAN, unlike the real metal; the moments lower that metal by about 8 meV per Sr atom), hcp Hf, ω-Zr (lower in r²SCAN than its usual form) and black As (not its usual form).", "No moments survive from a start with parallel spins.", "It has no gap, as the valence and conduction bands overlap, by at least 0.64 eV.", "With spin–orbit coupling it has no gap, as the valence and conduction bands overlap by at least 0.78 eV. Without it there is none, as they overlap by at least 0.64 eV. The two overlaps come from different k-points, so a change in them needn't all be the coupling's."]}, "run_times": {"relaxation_and_ground_state": ["The learned potential PET-MAD, first guess at the structure, which DFT may not use (12 atoms): 13 s on 4 vCPUs (Intel Xeon).", "r²SCAN single point, 2 runs (12 atoms): 20 s (5×5×5 k-mesh, light settings) and 21 s (32 k-points, spin-polarised) on 4 vCPUs (AMD EPYC).", "r²SCAN single point, 2 runs (12 atoms): 12 s (5×5×5 k-mesh, spin-polarised, light settings) and 17 s (288 k-points) on 16 vCPUs (AMD EPYC).", "r²SCAN relaxation (12 atoms, 135 k-points, 4 steps): 16 s on 16 vCPUs (AMD EPYC).", "r²SCAN single point with band energies, 2 runs (12 atoms, 160 k-points): 12 s (bands at 18 k-points) and 32 s (bands at 227 k-points) on 16 vCPUs (AMD EPYC).", "r²SCAN single point with density of states (12 atoms, 63 k-points, 504-point k-mesh for the density of states): 18 s on 16 vCPUs (AMD EPYC).", "r²SCAN+SOC single point with density of states (12 atoms, 63 k-points, 504-point k-mesh for the density of states): 53 s on 16 vCPUs (AMD EPYC).", "r²SCAN+SOC single point with band energies (12 atoms, 63 k-points, bands at 11 k-points): 24 s on 16 vCPUs (AMD EPYC).", "Together these used 53 vCPU-minutes."]}}